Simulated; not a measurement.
{"material": "amorphous SiO₂/largely crystalline HfO₂ with an oxide layer of 75% Pb and 25% Ce", "family": "dipole layers between amorphous silica and largely crystalline hafnia", "design": {"dopant": "Pb", "codopant": "Ce", "share": 25}, "added_cations_1e14_per_cm2": {"Ce": 1.81, "Pb": 5.44}, "method": "Learned potentials made this structure. NEP89 quenched the two films, and PET-MAD relaxed them, and then, with every mass set to 25 u, melted the middle of the stack at 5000 K, held it at 3200 K for 4.5 ps, cooled it to 1400 K in 9 ps and then to 100 K, and relaxed it. r²SCAN at 500 eV (PAW, Γ point, dipole correction) then relaxed it for up to 12 steps, towards 0.12 eV/Å. Atoms tagged 0 stayed where the potentials put them, and those tagged 2 moved as one body. The undoped stacks' and crystalline oxides' values were calculated beforehand in the DFT code, with the same PAW files. A threshold shift is the vacuum step of a blank, which is the same stack with a layer of HfO₂, less this stack's.", "check_against_measurements": "This method missed its check: for six elements, differences between mean shifts were 0.32 V off, where 0.25 was allowed and predicting no change gives 0.44. That supports a large change's direction, and not its size. The other quantities are unchecked. No measured shift was compared for Ce. No measured shift was compared for Pb.", "limits": "There is no silicon channel, gate metal or fixed charge, and the layer was put at the interface by hand. The potentials have no explicit long-range electrostatics. PET-MAD's energies favour large dipoles more than r²SCAN's do, so it probably exaggerates differences between layers. The slab's free faces can set its gap. The melt's height is fixed by an assumed volume for each oxide, which the added thickness mostly repeats.", "note": "This is one small glass. Its step scatters from glass to glass by 0.6 to 1.2 V, depending on the layer, so only the mean of many is a prediction. A state's shares are as the DFT code divides it among the atoms, and another division would give other shares.", "zero_of_the_shifts": "The blank only adds HfO₂ to HfO₂, which should shift nothing, yet its vacuum step lies 0.26 ± 0.05 V from that of the stack with no layer, for an unknown cause. So the zero of these shifts is unsure by about that much, and those from the blank were mostly more negative than the measured ones.", "threshold_shift_of_all_cells_V": {"mean": -0.707, "standard_error": 0.065, "cells": 122, "mean_from_the_stack_with_no_layer": -0.448}, "r2SCAN": {"vacuum_step_hafnia_less_silica_eV": -1.315, "slab_gap_eV": 0.705, "highest_filled_state_shares": {"O": 0.73, "Si": 0.0, "Hf": 0.04, "Ce": 0.01, "Pb": 0.22}, "lowest_empty_state_shares": {"O": 0.04, "Si": 0.0, "Hf": 0.0, "Ce": 0.95, "Pb": 0.0}, "threshold_shift_V": -0.303, "largest_force_left_eV_per_angstrom": 1.515, "dopants": {"Ce": {"effective_coordination_number": 4.08, "oxygen_bond_angstrom": 2.191, "share_of_its_oxygens_on_Si": 0.7, "share_of_its_oxygens_on_Hf": 0.5}, "Pb": {"effective_coordination_number": 3.58, "oxygen_bond_angstrom": 2.351, "share_of_its_oxygens_on_Si": 0.24, "share_of_its_oxygens_on_Hf": 0.82}}, "Si_O_Si_bridges": 42, "oxygens_on_one_Si": 12, "O_O_bonds": 0}, "structure_from_the_learned_potentials": {"cell_angstrom": [10.5, 10.5, 30.0], "elements": "O O O O Si O Si O O O O O Si O O Si Si Si O Si Si O O O Si O Si O O Si O O O Si O O O O O Si Si O O Si O O O O O Si Si O O O O O O Si Si O Si O O O Si Si O O Si O O Si O O Hf Hf O O O O O O O O O Hf Hf O Hf O Hf Hf Hf Hf O O Hf O Hf O O O O O O O O Hf Hf O Hf Hf Hf O O O Hf O O O O O O Hf O Hf O O O O O O Hf Hf O O O Hf O O O O Hf Hf O Ce Pb Pb O Pb Ce O O O Pb Pb O O O O Pb O", "tags": "101100001101111010111001000011101101111100010001011101000000111001010010112112121122211212111222212212111212222211222221211211111212212111122212111111111111111111", "positions_angstrom": [[2.749, 7.632, 10.636], [8.443, 6.073, 8.0], [6.486, 7.593, 14.588], [4.741, 0.76, 9.839], [9.724, 2.888, 8.481], [2.887, 0.908, 8.186], [4.263, 3.494, 7.154], [10.034, 6.24, 5.99], [0.746, 9.371, 10.257], [2.844, 2.017, 10.917], [4.219, 4.968, 6.487], [9.188, 6.571, 10.579], [3.55, 1.768, 9.449], [4.743, 5.97, 10.726], [1.342, 6.186, 12.319], [7.697, 0.242, 6.011], [3.055, 2.471, 12.525], [8.454, 5.959, 6.367], [6.102, 0.211, 12.232], [1.667, 4.739, 11.598], [8.69, 3.248, 16.411], [3.634, 6.554, 8.348], [2.22, 6.694, 6.184], [0.026, 0.777, 11.948], [1.938, 1.7, 7.099], [7.77, 4.581, 5.776], [6.352, 8.117, 6.27], [4.83, 7.526, 6.126], [7.673, 4.545, 10.144], [6.09, 0.684, 10.687], [8.655, 2.758, 12.123], [3.028, 2.708, 6.398], [8.913, 8.772, 9.108], [8.847, 5.453, 9.449], [8.655, 2.882, 7.294], [9.533, 1.986, 9.838], [2.031, 1.898, 13.609], [10.07, 3.021, 15.606], [2.899, 4.127, 12.485], [10.035, 2.246, 11.383], [7.491, 9.409, 8.654], [9.236, 10.458, 5.567], [0.541, 7.594, 8.085], [0.277, 9.667, 11.774], [6.641, 9.567, 5.538], [3.904, 3.24, 8.746], [10.012, 4.357, 9.116], [6.904, 9.992, 10.003], [6.643, 8.289, 7.853], [3.37, 6.305, 9.906], [7.384, 3.471, 11.32], [5.45, 10.398, 14.804], [7.672, 0.173, 7.645], [9.405, 8.853, 12.073], [0.144, 10.117, 7.852], [0.609, 8.67, 5.684], [5.844, 3.1, 6.982], [0.024, 8.908, 8.933], [0.727, 7.261, 6.484], [7.322, 1.73, 5.459], [8.698, 7.357, 11.955], [3.665, 7.338, 13.081], [2.25, 5.123, 10.128], [1.306, 0.767, 5.927], [0.179, 10.134, 6.222], [2.306, 7.54, 12.211], [0.671, 2.4, 7.9], [6.527, 4.14, 12.518], [3.73, 6.478, 6.751], [7.495, 7.1, 5.725], [6.651, 2.203, 10.632], [7.357, 3.101, 6.365], [10.117, 5.371, 20.88], [2.38, 10.448, 18.761], [7.354, 7.047, 24.113], [1.016, 3.527, 20.285], [2.304, 8.802, 20.727], [8.502, 1.798, 24.541], [4.557, 2.245, 13.1], [8.828, 3.549, 22.728], [10.271, 0.057, 18.8], [10.209, 8.772, 20.769], [3.251, 5.294, 24.538], [0.854, 3.545, 22.535], [0.815, 8.797, 24.494], [1.149, 0.01, 20.402], [8.934, 1.562, 19.293], [8.503, 8.796, 24.541], [5.771, 3.533, 20.364], [6.102, 3.55, 22.528], [6.077, 0.232, 20.391], [3.595, 8.813, 19.02], [1.122, 7.057, 20.344], [7.354, 3.547, 24.114], [3.257, 8.801, 24.537], [6.061, 8.799, 24.482], [4.693, 8.8, 23.008], [2.163, 1.834, 20.435], [9.945, 8.798, 23.019], [3.256, 1.798, 24.537], [7.396, 3.178, 15.375], [3.573, 3.547, 22.72], [8.965, 6.486, 13.257], [2.239, 7.396, 18.663], [2.104, 5.244, 20.226], [3.578, 7.048, 22.728], [4.687, 3.288, 18.74], [4.693, 1.799, 23.008], [7.357, 0.046, 24.114], [0.812, 1.799, 24.496], [9.945, 1.798, 23.02], [2.107, 3.546, 24.118], [6.74, 9.33, 13.605], [7.174, 4.987, 20.01], [8.826, 7.051, 22.723], [6.057, 5.298, 24.485], [2.107, 7.047, 24.119], [6.104, 7.046, 22.526], [0.856, 7.05, 22.534], [4.847, 5.307, 20.92], [3.577, 0.05, 22.721], [7.796, 10.168, 19.488], [8.99, 8.84, 16.874], [2.112, 0.047, 24.12], [10.164, 1.648, 20.918], [6.07, 6.868, 20.342], [8.05, 0.062, 14.336], [4.968, 0.169, 18.75], [1.87, 3.289, 18.38], [0.809, 5.302, 24.486], [8.525, 1.836, 17.288], [8.499, 5.3, 24.538], [4.69, 5.297, 23.01], [3.251, 1.818, 18.554], [6.061, 1.8, 24.481], [5.177, 8.827, 20.775], [7.772, 7.331, 19.36], [8.934, 5.37, 19.16], [3.904, 8.951, 16.943], [8.83, 0.047, 22.728], [0.855, 0.046, 22.539], [6.104, 0.047, 22.528], [9.175, 8.733, 18.883], [9.941, 5.301, 23.014], [10.22, 6.918, 18.778], [5.517, 6.205, 12.658], [1.82, 3.289, 15.505], [6.032, 9.371, 16.944], [3.045, 1.602, 16.53], [3.096, 10.213, 15.286], [6.429, 1.976, 13.987], [4.947, 7.171, 18.781], [7.088, 7.79, 11.983], [9.766, 3.472, 19.186], [3.296, 5.41, 18.215], [8.517, 6.74, 15.455], [0.538, 3.542, 11.557], [8.54, 4.664, 17.226], [7.214, 2.064, 20.158], [1.468, 8.91, 12.629], [9.776, 0.228, 15.912], [4.828, 1.764, 20.953]]}, "structure_after_r2SCAN": {"cell_angstrom": [10.5, 10.5, 30.0], "elements": "O O O O Si O Si O O O O O Si O O Si Si Si O Si Si O O O Si O Si O O Si O O O Si O O O O O Si Si O O Si O O O O O Si Si O O O O O O Si Si O Si O O O Si Si O O Si O O Si O O Hf Hf O O O O O O O O O Hf Hf O Hf O Hf Hf Hf Hf O O Hf O Hf O O O O O O O O Hf Hf O Hf Hf Hf O O O Hf O O O O O O Hf O Hf O O O O O O Hf Hf O O O Hf O O O O Hf Hf O Ce Pb Pb O Pb Ce O O O Pb Pb O O O O Pb O", "tags": "101100001101111010111001000011101101111100010001011101000000111001010010112112121122211212111222212212111212222211222221211211111212212111122212111111111111111111", "positions_angstrom": [[2.575, 7.536, 10.515], [8.443, 6.073, 8.0], [5.681, 6.521, 14.311], [4.982, 0.892, 9.566], [9.724, 2.888, 8.481], [2.887, 0.908, 8.186], [4.263, 3.494, 7.154], [10.034, 6.24, 5.99], [0.719, 9.385, 10.252], [3.021, 1.865, 10.886], [4.219, 4.968, 6.487], [8.866, 6.303, 10.672], [3.639, 1.744, 9.383], [4.526, 5.741, 10.715], [1.344, 6.034, 12.273], [7.697, 0.242, 6.011], [3.046, 2.3, 12.471], [8.454, 5.959, 6.367], [5.298, -0.254, 12.09], [1.598, 4.604, 11.487], [8.164, 1.981, 16.037], [3.634, 6.554, 8.348], [2.22, 6.694, 6.184], [-0.184, 0.634, 11.95], [1.938, 1.7, 7.099], [7.77, 4.581, 5.776], [6.352, 8.117, 6.27], [4.83, 7.526, 6.126], [7.597, 4.108, 9.896], [5.971, 0.492, 10.768], [8.836, 2.913, 12.019], [3.028, 2.708, 6.398], [8.912, 8.734, 9.054], [8.683, 5.293, 9.43], [8.655, 2.882, 7.294], [9.52, 1.884, 9.763], [2.044, 1.505, 13.415], [9.584, 1.515, 15.434], [2.832, 3.988, 12.413], [10.028, 2.114, 11.301], [7.491, 9.409, 8.654], [9.236, 10.458, 5.567], [0.541, 7.594, 8.085], [0.047, 9.531, 11.71], [6.641, 9.567, 5.538], [3.904, 3.24, 8.746], [10.012, 4.357, 9.116], [6.94, 9.915, 10.074], [6.643, 8.289, 7.853], [3.241, 6.215, 9.841], [7.434, 3.292, 11.311], [4.241, 9.48, 14.64], [7.672, 0.173, 7.645], [9.172, 8.72, 11.789], [0.144, 10.117, 7.852], [0.609, 8.67, 5.684], [5.844, 3.1, 6.982], [0.024, 8.908, 8.933], [0.727, 7.261, 6.484], [7.322, 1.73, 5.459], [8.401, 7.254, 11.948], [3.625, 7.474, 12.89], [2.125, 5.019, 10.02], [1.306, 0.767, 5.927], [0.179, 10.134, 6.222], [2.192, 7.474, 12.098], [0.671, 2.4, 7.9], [6.73, 4.326, 12.32], [3.73, 6.478, 6.751], [7.495, 7.1, 5.725], [6.672, 1.872, 11.242], [7.357, 3.101, 6.365], [9.329, 3.982, 20.5], [1.628, 9.117, 18.418], [6.537, 5.668, 23.734], [0.234, 2.177, 19.974], [1.501, 7.471, 20.391], [7.685, 0.418, 24.162], [4.538, 2.396, 13.158], [8.011, 2.169, 22.349], [9.485, -1.277, 18.339], [9.425, 7.433, 20.382], [2.435, 3.914, 24.159], [0.037, 2.165, 22.156], [-0.002, 7.417, 24.114], [0.337, -1.328, 20.038], [8.151, 0.211, 18.87], [7.686, 7.416, 24.162], [5.115, 2.174, 20.016], [5.286, 2.17, 22.149], [5.336, -1.144, 20.036], [2.82, 7.473, 18.742], [0.363, 5.676, 20.019], [6.538, 2.168, 23.735], [2.441, 7.421, 24.158], [5.245, 7.419, 24.103], [3.877, 7.42, 22.629], [1.373, 0.456, 20.17], [9.129, 7.418, 22.64], [2.44, 0.418, 24.158], [6.999, 2.059, 14.863], [2.756, 2.168, 22.341], [8.918, 6.765, 13.355], [1.607, 5.956, 18.41], [1.338, 3.883, 20.019], [2.761, 5.669, 22.349], [4.123, 1.887, 18.349], [3.876, 0.42, 22.628], [6.54, -1.333, 23.735], [-0.004, 0.42, 24.117], [9.128, 0.419, 22.641], [1.29, 2.167, 23.739], [5.474, 8.384, 13.244], [6.425, 3.62, 19.505], [8.009, 5.671, 22.344], [5.24, 3.919, 24.106], [1.29, 5.668, 23.74], [5.287, 5.667, 22.147], [0.039, 5.671, 22.155], [4.11, 3.954, 20.484], [2.76, -1.329, 22.342], [7.004, 8.806, 19.03], [8.294, 7.434, 16.51], [1.295, -1.332, 23.74], [9.348, 0.252, 20.526], [5.353, 5.519, 19.979], [6.844, -1.099, 14.193], [4.237, -1.221, 18.393], [1.259, 1.989, 18.185], [-0.007, 3.922, 24.107], [7.659, 0.625, 16.884], [7.683, 3.921, 24.158], [3.874, 3.918, 22.631], [2.63, 0.453, 18.418], [5.244, 0.421, 24.102], [4.357, 7.447, 20.431], [7.115, 5.955, 19.141], [8.227, 4.038, 18.766], [3.056, 7.569, 16.621], [8.013, -1.332, 22.349], [0.039, -1.333, 22.16], [5.288, -1.333, 22.149], [8.442, 7.382, 18.542], [9.124, 3.921, 22.634], [9.533, 5.591, 18.406], [4.875, 5.231, 12.732], [1.24, 2.221, 15.494], [5.223, 7.656, 16.71], [2.49, 0.512, 16.372], [2.092, 9.045, 15.313], [5.447, 0.788, 14.439], [4.412, 6.023, 18.341], [6.769, 7.382, 11.925], [9.05, 2.094, 18.785], [2.693, 3.959, 18.071], [7.955, 5.755, 14.999], [0.685, 3.274, 11.432], [8.059, 3.415, 16.81], [6.498, 0.657, 19.887], [1.216, 8.721, 12.56], [8.865, -1.114, 15.479], [4.027, 0.392, 20.517]]}, "run_times": ["melt and quench of 2 cells with the learned potential PET-MAD, 64 runs (162 atoms): 2,190 to 7,304 s each on 4 vCPUs (AMD EPYC, Intel Xeon).", "r²SCAN relaxation, 128 runs (162 atoms): 320 to 14,587 s each on 16 vCPUs (AMD EPYC, Intel Xeon).", "HSE06 single point, 3 runs (162 atoms): 591 to 923 s each on 16 vCPUs (AMD EPYC)."]}